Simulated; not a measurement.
{"formula": "Sr2Pd4InSi3", "space_group": "P-4m2", "property": "Bader charges", "method": {"name": "r²SCAN, with Bader's analysis of the density", "program": "our DFT code", "known_error": "In our tests on over 100 crystals, our DFT code's and VASP's mean charges of an element differed by 0.01 e in the median, and by about 0.3 e at most, in perchlorates, where our DFT code's match a calculation with all the electrons."}, "notes": ["Sites are numbered by element in the order of the structure's list, and are given only where an element's atoms differ by 0.05 e or more.", "A Bader charge is not an oxidation state: in a salt it's usually smaller, and in an alloy it also counts how the atoms share the space.", "Our own script averages the atoms' charges, and gives any maximum of the density on a bond between two like atoms of a non-metal or metalloid to those atoms.", "Electrons between the atoms, as in an electride, count as an atom's unless the density has a maximum there."], "structure": {"cell": {"a": 4.357, "c": 10.314}, "sites": [["Sr", "2g", 0, 0.5, 0.2438], ["Pd", "1a", 0, 0, 0], ["Pd", "1b", 0.5, 0.5, 0], ["Pd", "2g", 0, 0.5, 0.6486], ["In", "1c", 0.5, 0.5, 0.5], ["Si", "1d", 0, 0, 0.5], ["Si", "2g", 0, 0.5, 0.8854]], "relaxed_in": "r²SCAN", "starting_structure": "a calculated one from the Alexandria database"}, "values": {"mean_charges_e": {"Sr": 1.4, "Pd": -0.89, "In": 0.39, "Si": 0.12}, "charges_of_unlike_sites_e": {"Pd1": -0.79, "Pd2": -0.8, "Pd3": -0.98, "Si1": -0.2, "Si2": 0.28}, "mean_basin_volumes_Å3": {"Sr": 17.7, "Pd": 22.0, "In": 19.6, "Si": 17.6}}, "ground_state": {"method": "r²SCAN", "program": "our DFT code", "energy_above_hull_meV_per_atom": 47, "magnetic_order": "none"}, "run_times": {"this_property": ["Our DFT code, r²SCAN single point with Bader charges (10 atoms, 432 k-points): 35 s on 4 vCPUs (AMD EPYC)."]}}